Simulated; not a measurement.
{"formula": "Pd2ZrO6", "space_group": "P-31m", "property": "effective masses", "method": {"name": "r²SCAN without spin–orbit coupling or phonons, as the bare bands' conductivity masses, averaged over each edge's carriers at 300 K", "program": "The DFT code and BoltzTraP2 26.3.1"}, "notes": ["A carrier's mass is the harmonic mean over directions.", "The distance to the next band is the least at one k-point, among the states within 0.1 eV of the edge.", "The remaining notes are on the crystal's structure and ground state.", "In our tests on compounds of Rh, Ir, Pd, Pt or Au with oxygen or a halogen, the gap in r²SCAN was typically 30 to 50% narrower than HSE06's, which may itself be too wide."], "caution": "Some of these results are doubtful; see the notes after them.", "structure": {"cell": {"a": 5.092, "c": 4.53}, "sites": [["Pd", "2c", "1/3", "2/3", 0], ["Zr", "1b", 0, 0, 0.5], ["O", "6k", 0.3426, 0, 0.2369]], "relaxed_in": "r²SCAN", "starting_structure": "a calculated one from the Alexandria database"}, "values": {"electron_mass_mₑ": 1.1, "electron_masses_by_direction_mₑ": {"in the ab plane": 1.3, "along c": 0.77}, "electron_density_of_states_mass_mₑ": 4.8, "effective_density_of_conduction_states_at_300_K_per_cm3": 2.6e+20, "conduction_bottom_at": "M", "distance_to_the_next_conduction_band_eV": 0.0, "hole_mass_mₑ": 3.0, "hole_masses_by_direction_mₑ": {"in the ab plane": 3.6, "along c": 2.3}, "hole_density_of_states_mass_mₑ": 6.7, "effective_density_of_valence_states_at_300_K_per_cm3": 4.3e+20, "valence_top_at": "M", "distance_to_the_next_valence_band_eV": 0.02}, "ground_state": {"method": "r²SCAN", "program": "dft", "energy_above_hull_meV_per_atom": 53, "magnetic_order": "none"}, "notes_on_the_results": {"notes": ["The gap of these bands, 1.53 eV, is well under HSE06's with spin–orbit coupling, 2.81, so their edges may be other states than the real ones, or have other shapes."], "on_the_method": {"known_error": "We have no test on bands as narrow as its holes', whose masses depend strongly on the functional, and whose real carriers often hop as small polarons."}}, "run_times": {"this_property": ["r²SCAN single point with band energies (9 atoms, 96 k-points, bands at 70 k-points): 8 s on 4 vCPUs (Intel Xeon).", "r²SCAN single point with band energies, 4 runs (9 atoms, 96 k-points): from 5 s (bands at 261 k-points) to 8 s (bands at 320 k-points) on 16 vCPUs (AMD EPYC), summing to 27 s.", "BoltzTraP2, band interpolation and Boltzmann transport (9 atoms, 6 bands, 579 irreducible k-points): 13 s on 4 vCPUs (AMD EPYC).", "Together these used 8.6 vCPU-minutes."]}}